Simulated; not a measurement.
{"series": "A free film of MgO, about 1.5 nm thick, at its crystal's own lattice, bare", "what_changes": "the phase and its face", "about": "These values are gathered from the members' own records, and the series may have further members that aren't given here. A pair of members is compared in the methods that have both. The methods disagree on it if two put it in opposite orders, each by more than any stated margin, and it's otherwise too close to tell if one is within that margin. Signs are counted likewise. A percentage is null where the mean size is within the margin. Agreement between methods doesn't show that they're right.", "quantities": [{"quantity": "the mean surface energy of its two faces, in J/m²", "methods_and_checks": ["Single points, in VASP unless another code is named, on r²SCAN+rVV10 structures that the learned potential PET-MAD searched, at 0 K with static nuclei. One-shot HSE06 is HSE06's energy and levels on r²SCAN+rVV10's orbitals, without self-consistency. r²SCAN+rVV10's bare surface energies, as means over Wulff shapes, against 17 measured on oxides, nearly all by calorimetry on powders: 28% off on average (our mark is 25%), and 7 are too large in size; the changes between them are 79% off (mark 50%), and 37 of 49 go the right way. This missed our marks. The measurements disagree too: monoclinic ZrO2 has 3.45 J/m² by its heat of solution (Radha et al., 2009), and 1.93 by that of adsorbing water (Drazin and Castro, 2015). r²SCAN+rVV10's shifts of the outer atoms, against 18 from diffraction on TiO2, Al2O3, MgO and ZnO: 64% off on average (our mark is 40%), and 12 are too large in size; 16 of 18 have the right sign. This missed our marks. A search with twice the effort, from another seed, found a lower form, by over 0.02 J/m², in 0 of 40 bare films that keep their phase. The largest gain was 0.00 J/m², or 0% of their mean surface energy. The records give the forms so found, but a film with no such start may have missed as much."], "members": [{"member": "rock salt (Fm-3m), (100) with 8 layers (1.7 nm)", "r²SCAN+rVV10": 1.284, "r²SCAN": 1.097, "PBEsol": 1.001, "LDA": 1.194, "one-shot HSE06": 0.98}, {"member": "rock salt (Fm-3m), (110) with 10 layers (1.5 nm)", "r²SCAN+rVV10": 2.704, "r²SCAN": 2.518, "PBEsol": 2.365, "LDA": 2.55, "one-shot HSE06": 2.41, "PBEsol in Quantum ESPRESSO": 2.343}, {"member": "rock salt (Fm-3m), (210) with 16 layers (1.5 nm)", "r²SCAN+rVV10": 2.06, "r²SCAN": 1.866, "PBEsol": 1.748, "LDA": 1.939, "one-shot HSE06": 1.738}], "agreement": {"margin": 0.02, "all methods": {"on_each_member's_sign": {"agree": 3, "disagree": 0}, "on_each_pair's_order": {"agree": 3, "disagree": 0}}, "r²SCAN against r²SCAN+rVV10": {"on_each_member's_sign": {"agree": 3, "disagree": 0}, "on_each_pair's_order": {"agree": 3, "disagree": 0}, "mean_difference": -0.189, "mean_absolute_difference_as_percent_of_the_mean_size": 9.4, "mean_absolute_difference_in_changes_between_members_as_percent_of_their_mean_size": 0.6}, "PBEsol against r²SCAN+rVV10": {"on_each_member's_sign": {"agree": 3, "disagree": 0}, "on_each_pair's_order": {"agree": 3, "disagree": 0}, "mean_difference": -0.311, "mean_absolute_difference_as_percent_of_the_mean_size": 15.4, "mean_absolute_difference_in_changes_between_members_as_percent_of_their_mean_size": 3.9}, "LDA against r²SCAN+rVV10": {"on_each_member's_sign": {"agree": 3, "disagree": 0}, "on_each_pair's_order": {"agree": 3, "disagree": 0}, "mean_difference": -0.122, "mean_absolute_difference_as_percent_of_the_mean_size": 6.0, "mean_absolute_difference_in_changes_between_members_as_percent_of_their_mean_size": 4.5}, "one-shot HSE06 against r²SCAN+rVV10": {"on_each_member's_sign": {"agree": 3, "disagree": 0}, "on_each_pair's_order": {"agree": 3, "disagree": 0}, "mean_difference": -0.307, "mean_absolute_difference_as_percent_of_the_mean_size": 15.2, "mean_absolute_difference_in_changes_between_members_as_percent_of_their_mean_size": 2.0}}}, {"quantity": "the film's energy over the compound's usual crystal, in meV per cation", "methods_and_checks": ["Single points, in VASP unless another code is named, on r²SCAN+rVV10 structures that the learned potential PET-MAD searched, at 0 K with static nuclei. One-shot HSE06 is HSE06's energy and levels on r²SCAN+rVV10's orbitals, without self-consistency. r²SCAN+rVV10's bare surface energies, as means over Wulff shapes, against 17 measured on oxides, nearly all by calorimetry on powders: 28% off on average (our mark is 25%), and 7 are too large in size; the changes between them are 79% off (mark 50%), and 37 of 49 go the right way. This missed our marks. The measurements disagree too: monoclinic ZrO2 has 3.45 J/m² by its heat of solution (Radha et al., 2009), and 1.93 by that of adsorbing water (Drazin and Castro, 2015). r²SCAN+rVV10's shifts of the outer atoms, against 18 from diffraction on TiO2, Al2O3, MgO and ZnO: 64% off on average (our mark is 40%), and 12 are too large in size; 16 of 18 have the right sign. This missed our marks. A search with twice the effort, from another seed, found a lower form, by over 0.02 J/m², in 0 of 40 bare films that keep their phase. The largest gain was 0.00 J/m², or 0% of their mean surface energy. The records give the forms so found, but a film with no such start may have missed as much."], "members": [{"member": "rock salt (Fm-3m), (100) with 8 layers (1.7 nm)", "r²SCAN+rVV10": 175.6, "r²SCAN": 150.0, "PBEsol": 136.8, "LDA": 163.2, "one-shot HSE06": 134.1}, {"member": "rock salt (Fm-3m), (110) with 10 layers (1.5 nm)", "r²SCAN+rVV10": 418.4, "r²SCAN": 389.7, "PBEsol": 365.9, "LDA": 394.6, "one-shot HSE06": 372.9}, {"member": "rock salt (Fm-3m), (210) with 16 layers (1.5 nm)", "r²SCAN+rVV10": 315.0, "r²SCAN": 285.3, "PBEsol": 267.3, "LDA": 296.4, "one-shot HSE06": 265.8}], "agreement": {"margin": 3.0, "all methods": {"on_each_member's_sign": {"agree": 3, "disagree": 0}, "on_each_pair's_order": {"agree": 3, "disagree": 0}}, "r²SCAN against r²SCAN+rVV10": {"on_each_member's_sign": {"agree": 3, "disagree": 0}, "on_each_pair's_order": {"agree": 3, "disagree": 0}, "mean_difference": -28.0, "mean_absolute_difference_as_percent_of_the_mean_size": 9.2, "mean_absolute_difference_in_changes_between_members_as_percent_of_their_mean_size": 1.7}, "PBEsol against r²SCAN+rVV10": {"on_each_member's_sign": {"agree": 3, "disagree": 0}, "on_each_pair's_order": {"agree": 3, "disagree": 0}, "mean_difference": -46.3, "mean_absolute_difference_as_percent_of_the_mean_size": 15.3, "mean_absolute_difference_in_changes_between_members_as_percent_of_their_mean_size": 5.6}, "LDA against r²SCAN+rVV10": {"on_each_member's_sign": {"agree": 3, "disagree": 0}, "on_each_pair's_order": {"agree": 3, "disagree": 0}, "mean_difference": -18.3, "mean_absolute_difference_as_percent_of_the_mean_size": 6.0, "mean_absolute_difference_in_changes_between_members_as_percent_of_their_mean_size": 4.7}, "one-shot HSE06 against r²SCAN+rVV10": {"on_each_member's_sign": {"agree": 3, "disagree": 0}, "on_each_pair's_order": {"agree": 3, "disagree": 0}, "mean_difference": -45.4, "mean_absolute_difference_as_percent_of_the_mean_size": 15.0, "mean_absolute_difference_in_changes_between_members_as_percent_of_their_mean_size": 3.2}}}, {"quantity": "the film's gap, in eV", "methods_and_checks": ["Single points, in VASP unless another code is named, on r²SCAN+rVV10 structures that the learned potential PET-MAD searched, at 0 K with static nuclei. One-shot HSE06 is HSE06's energy and levels on r²SCAN+rVV10's orbitals, without self-consistency. The crystals' ionisation energies in HSE06, one-shot or self-consistent, against 9 from photoemission on oxides and GaN: 7% off on average (our mark is 10%), and 3 are too large in size; the changes between them are 71% off (mark 50%), and 24 of 27 go the right way. This missed our marks. A search with twice the effort, from another seed, found a lower form, by over 0.02 J/m², in 0 of 40 bare films that keep their phase. The largest gain was 0.00 J/m², or 0% of their mean surface energy. The records give the forms so found, but a film with no such start may have missed as much. One-shot gaps are wider than self-consistent ones by 10% in TiO2, 32% in CeO2, and within 5% of them in our other compounds that had both."], "members": [{"member": "rock salt (Fm-3m), (100) with 8 layers (1.7 nm)", "r²SCAN+rVV10": 4.27, "one-shot HSE06": 5.1}, {"member": "rock salt (Fm-3m), (110) with 10 layers (1.5 nm)", "r²SCAN+rVV10": 2.66, "one-shot HSE06": 3.59}, {"member": "rock salt (Fm-3m), (210) with 16 layers (1.5 nm)", "r²SCAN+rVV10": 3.86, "one-shot HSE06": 4.77}], "agreement": {"margin": 0.05, "one-shot HSE06 against r²SCAN+rVV10": {"on_each_member's_sign": {"agree": 3, "disagree": 0}, "on_each_pair's_order": {"agree": 3, "disagree": 0}, "mean_difference": 0.89, "mean_absolute_difference_as_percent_of_the_mean_size": 24.7, "mean_absolute_difference_in_changes_between_members_as_percent_of_their_mean_size": 6.2}}}, {"quantity": "the crystal's ionisation energy through the film's faces, as their mean, in eV", "methods_and_checks": ["Single points, in VASP unless another code is named, on r²SCAN+rVV10 structures that the learned potential PET-MAD searched, at 0 K with static nuclei. One-shot HSE06 is HSE06's energy and levels on r²SCAN+rVV10's orbitals, without self-consistency. The crystals' ionisation energies in HSE06, one-shot or self-consistent, against 9 from photoemission on oxides and GaN: 7% off on average (our mark is 10%), and 3 are too large in size; the changes between them are 71% off (mark 50%), and 24 of 27 go the right way. This missed our marks. A search with twice the effort, from another seed, found a lower form, by over 0.02 J/m², in 0 of 40 bare films that keep their phase. The largest gain was 0.00 J/m², or 0% of their mean surface energy. The records give the forms so found, but a film with no such start may have missed as much. One-shot gaps are wider than self-consistent ones by 10% in TiO2, 32% in CeO2, and within 5% of them in our other compounds that had both."], "members": [{"member": "rock salt (Fm-3m), (100) with 8 layers (1.7 nm)", "r²SCAN+rVV10": 5.46, "one-shot HSE06": 6.24}, {"member": "rock salt (Fm-3m), (110) with 10 layers (1.5 nm)", "r²SCAN+rVV10": 5.81, "one-shot HSE06": 6.59}, {"member": "rock salt (Fm-3m), (210) with 16 layers (1.5 nm)", "r²SCAN+rVV10": 5.61, "one-shot HSE06": 6.39}], "agreement": {"margin": 0.05, "one-shot HSE06 against r²SCAN+rVV10": {"on_each_member's_sign": {"agree": 3, "disagree": 0}, "on_each_pair's_order": {"agree": 3, "disagree": 0}, "mean_difference": 0.78, "mean_absolute_difference_as_percent_of_the_mean_size": 13.9, "mean_absolute_difference_in_changes_between_members_as_percent_of_their_mean_size": 0.0}}}, {"quantity": "the mean surface stress, in N/m", "methods_and_checks": ["Single points, in VASP unless another code is named, on r²SCAN+rVV10 structures that the learned potential PET-MAD searched, at 0 K with static nuclei. One-shot HSE06 is HSE06's energy and levels on r²SCAN+rVV10's orbitals, without self-consistency. It hasn't been checked against measurements. A search with twice the effort, from another seed, found a lower form, by over 0.02 J/m², in 0 of 40 bare films that keep their phase. The largest gain was 0.00 J/m², or 0% of their mean surface energy. The records give the forms so found, but a film with no such start may have missed as much."], "members": [{"member": "rock salt (Fm-3m), (100) with 8 layers (1.7 nm)", "r²SCAN+rVV10": 3.45}, {"member": "rock salt (Fm-3m), (110) with 10 layers (1.5 nm)", "r²SCAN+rVV10": 1.12}, {"member": "rock salt (Fm-3m), (210) with 16 layers (1.5 nm)", "r²SCAN+rVV10": 1.52}]}]}